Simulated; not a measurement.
{"property": "hyperfine couplings of a paramagnetic defect, as ESR and ENDOR would see them", "host": "quartz-type GeO₂", "formula": "GeO2", "defect": "a vacancy of O next to a vacancy of O", "symbol": "v_O–v_O", "charge": -1, "spin_S": "1/2", "method": "Every coupling is calculated by DFT, and not measured, in the plane-wave PAW program VASP 6.6.1 (a patched build), with the tensors as in Szász, Hornos, Marsman and Gali (Phys. Rev. B 88, 075202). Each is under its method's name: the screened hybrid HSE06; DD-PBE0, an unscreened hybrid with a share of 1/ε∞ = 0.339 of exact exchange (with ε∞ from r²SCAN in our DFT code); the meta-GGA r²SCAN; or the GGA PBEsol. With less exact exchange a trapped carrier tends to spread further. The cell has 126 sites, on r²SCAN's lattice from our DFT code, with the Γ point alone, a cutoff of 400 eV and the PAW files Ge_d_GW and O. The starting structure and the spin came from an earlier search over sites, shapes and spins, in r²SCAN and HSE06 in our DFT code. HSE06 relaxed it at that spin, aiming at forces under 0.05 eV/Å. Each method was then made self-consistent at that one structure and spin, from HSE06's orbitals. The contact term includes VASP's perturbative term for the core's polarisation at O, which VASP finds with a GGA's potential in every method. It leaves out the frozen core's polarisation at Ge. The calculation is scalar-relativistic, with no spin–orbit coupling, and so has no g shift and no orbital term. It has no vibrations either. Nuclear spins, moments and abundances are from EasySpin's table, after Stone (IAEA INDC(NDS)-0658 and 0650).", "lab_check": "For nuclei other than transition-metal guests' own, the method passed its check against 73 measured couplings of 45 centres: HSE06's median error in a coupling's size was 7%, with 65 within 30%. DD-PBE0's was 7%, r²SCAN's 10% and PBEsol's 19%. HSE06's median error in 16 measured quadrupole couplings' sizes was 8%, and 58 of 71 centres had the point group of their source's model. Signs weren't checked, and many of the measured values were read from abstracts or from others' tables. Another 8 measured centres have no finished calculation.", "known_error": "In tests in HSE06 on a few centres, the largest coupling of the atom with the most spin changed by up to 7% in a cell twice as large (5 centres, in SiC, AlN, Si₃N₄ and HfO₂), by up to 3% with a higher cutoff and finer grids (9 centres), and by under 1% when relaxed further (10). In the first two of those tests, weaker couplings changed by up to 11% and 6%. All of those were at the Γ point. For five more centres in smaller cells of InGaZnO₄, In₂O₃ and ZnO, three of them at a mean-value point, the higher cutoff and finer grids changed none by over 4%. In narrower gaps the spin reaches further, and the errors are larger: for Se⁺ in Si, in PBEsol, 512 sites on a mesh changed the nearest Si's coupling by about 20%, and a weaker one by over a factor of two. Each PAW file was tested on a few small radicals or free ions, against all-electron X2C in PySCF in the same functional, with the coupling's operator by our own code. Each isotope below has VASP's error in a for the worst test with s-like spin, and for the worst with pure p or d spin, whose a comes from polarisation alone, where there was such a test. Those errors are percentages of the all-electron HSE06 value, and a positive one lies on the side away from zero. With p or d spin, much of r²SCAN's and PBEsol's difference from HSE06 in a is this error in the core's treatment, so b and the atoms' spins compare the functionals more fairly. The field gradients weren't tested in that way. Quadrupole couplings of B, Zn, Ga, Ge and In may be somewhat off. Searching 61 defects again, with three times the random moves, found a lower state at 7 of their 183 stable charges (4%).", "definitions": "Couplings are for H = S·A·I, with the state's whole spin S, and include the sign of the isotope's magnetic moment. The isotropic part a is the contact term. The axial part b is half of the dipolar principal value of largest size, so an axial tensor has a + 2b along its axis and a − b across it. At g = 2, 28.0 MHz splits a line by 1 mT. Vzz is the electric field gradient's principal value of largest size, and η is |Vxx − Vyy|/|Vzz|. In the methods other than HSE06, b and Vzz are from the principal values whose axes lie nearest to HSE06's. An atom's spin is the net spin, in electrons, of all the space that is nearer to it than to any other atom, so a vacancy's is shared among its neighbours. The parts by angular momentum are those within its PAW sphere, which misses much of a diffuse orbital and can take in some of a neighbour's. Places are in Å from the defect's middle. They and the axes are in the Cartesian frame of the primitive cell below. A small v is a vacancy.", "structure_in_HSE06": {"in_words": "A 2-fold site of O is empty. A 2-fold site of O is empty. The two empty sites are 2.81 Å apart.", "atoms_as_element_x_y_z_spin": ["Ge -1.99 0.84 1.66 0.20", "Ge 1.72 -1.29 -1.66 0.20", "Ge -0.34 -0.59 0.00 0.24"]}, "spin_on_all_atoms_by_element": {"HSE06": {"Ge": 0.67, "O": 0.34}, "DD-PBE0": {"Ge": 0.68, "O": 0.32}, "r²SCAN": {"Ge": 0.64, "O": 0.36}, "PBEsol": {"Ge": 0.6, "O": 0.4}}, "isotopes": {"⁷³Ge": {"I": "9/2", "γ/2π_MHz/T": -1.49, "Q_barn": -0.19, "natural_abundance_percent": 7.73, "tests_on_radicals": {"with s-like spin": {"all_electron_a_in_HSE06_MHz": -209, "VASP's_error_percent": {"HSE06": -3, "r²SCAN": -4, "PBEsol": 0}}, "with pure p spin": {"all_electron_a_in_HSE06_MHz": -60.2, "VASP's_error_percent": {"HSE06": -12, "r²SCAN": -18, "PBEsol": 1}}, "VASP's_error_in_b_in_HSE06_percent": -1}}, "¹⁷O": {"I": "5/2", "γ/2π_MHz/T": -5.774, "Q_barn": -0.0256, "natural_abundance_percent": 0.038, "tests_on_radicals": {"with s-like spin": {"all_electron_a_in_HSE06_MHz": -275, "VASP's_error_percent": {"HSE06": 3, "r²SCAN": 15, "PBEsol": 6}}, "with pure p spin": {"all_electron_a_in_HSE06_MHz": -58.8, "VASP's_error_percent": {"HSE06": 5, "r²SCAN": 69, "PBEsol": 19}}, "VASP's_error_in_b_in_HSE06_percent": 2}}}, "about_the_shells": "No symmetry was imposed on the runs. The approximate point group has those of the crystal's operations that keep the nearby atoms within 0.07 Å (0.2 Å in a flexible network, if its bonds match), and the main spins and their couplings within 15%, in HSE06 or on a mesh if one was run. Spins and tensors are averaged over it, since the supercell and its k-point often have less symmetry than the defect. Where they split like nuclei by more than that, the group found is too low. A shell is the nuclei of one element that lie about as far from the defect's middle and whose principal values match within about 5% of the largest, by symmetry or by chance. Its values are their mean, and its place, neighbours and axis are those of one of them. Only the defect's own atoms, those with the most spin and the most strongly coupled are given, and none that lies nearly as close to the defect's image in the next cell. The values are for one frozen structure, whose spin can be gathered on fewer atoms than ESR finds. A real centre that hops or tunnels between like distortions shows their average, and one on another of the host's sites may differ.", "approximate_point_group": "C2", "shells": [{"nucleus": "⁷³Ge", "count": 1, "role": "the one with the most spin in HSE06", "place_Å": "-0.34 -0.59 0.00", "neighbours": "2 O at 1.83 Å", "spin_on_each_atom": {"HSE06": 0.241, "DD-PBE0": 0.244, "r²SCAN": 0.227, "PBEsol": 0.219}, "spin_in_its_sphere_in_HSE06": {"s": 0.136, "p": 0.05, "d": 0.001}, "isotropic_a_MHz": {"HSE06": -494, "DD-PBE0": -518, "r²SCAN": -463, "PBEsol": -415}, "axial_b_MHz": {"HSE06": -9.14, "DD-PBE0": -9.98, "r²SCAN": -8.74, "PBEsol": -6.53}, "principal_values_in_HSE06_MHz": [-512, -488, -481], "axis_of_b_in_HSE06": "0.50 0.87 0.00", "quadrupole_coupling_eQVzz/h_MHz": {"HSE06": 38.5, "DD-PBE0": 40.5, "r²SCAN": 36.6, "PBEsol": 32.5}, "η_in_HSE06": 0.5}, {"nucleus": "⁷³Ge", "count": 2, "place_Å": "1.72 -1.29 -1.66", "from_the_nearest_atom_with_the_most_spin_Å": 2.74, "neighbours": "3 O at 1.80 to 1.82 Å", "spin_on_each_atom": {"HSE06": 0.2, "DD-PBE0": 0.207, "r²SCAN": 0.192, "PBEsol": 0.162}, "spin_in_its_sphere_in_HSE06": {"s": 0.117, "p": 0.052, "d": -0.001}, "isotropic_a_MHz": {"HSE06": -423, "DD-PBE0": -441, "r²SCAN": -404, "PBEsol": -345}, "axial_b_MHz": {"HSE06": -6.32, "DD-PBE0": -6.8, "r²SCAN": -5.94, "PBEsol": -4.43}, "principal_values_in_HSE06_MHz": [-435, -417, -416], "axis_of_b_in_HSE06": "-0.58 0.19 0.79", "quadrupole_coupling_eQVzz/h_MHz": {"HSE06": 50.5, "DD-PBE0": 53.6, "r²SCAN": 47.2, "PBEsol": 39.5}, "η_in_HSE06": 0.28}, {"nucleus": "¹⁷O", "count": 2, "place_Å": "1.41 -2.87 -2.46", "from_the_nearest_atom_with_the_most_spin_Å": 3.78, "neighbours": "2 Ge at 1.72 to 1.80 Å", "spin_on_each_atom": {"HSE06": 0.042, "DD-PBE0": 0.042, "r²SCAN": 0.043, "PBEsol": 0.042}, "spin_in_its_sphere_in_HSE06": {"s": 0.005, "p": 0.031}, "isotropic_a_MHz": {"HSE06": -47.7, "DD-PBE0": -48.0, "r²SCAN": -49.7, "PBEsol": -47.1}, "core's_part_of_a_in_HSE06_MHz": 4.53, "axial_b_MHz": {"HSE06": -6.54, "DD-PBE0": -6.6, "r²SCAN": -6.61, "PBEsol": -5.9}, "principal_values_in_HSE06_MHz": [-60.8, -41.3, -41.0], "axis_of_b_in_HSE06": "-0.31 0.82 0.49", "quadrupole_coupling_eQVzz/h_MHz": {"HSE06": -7.37, "DD-PBE0": -7.41, "r²SCAN": -7.13, "PBEsol": -7.14}, "η_in_HSE06": 0.6}, {"nucleus": "¹⁷O", "count": 2, "place_Å": "3.48 -1.53 -1.32", "from_the_nearest_atom_with_the_most_spin_Å": 4.15, "neighbours": "2 Ge at 1.72 to 1.81 Å", "spin_on_each_atom": {"HSE06": 0.051, "DD-PBE0": 0.051, "r²SCAN": 0.052, "PBEsol": 0.049}, "spin_in_its_sphere_in_HSE06": {"s": 0.004, "p": 0.04}, "isotropic_a_MHz": {"HSE06": -36.6, "DD-PBE0": -37.1, "r²SCAN": -39.0, "PBEsol": -36.0}, "core's_part_of_a_in_HSE06_MHz": 6.44, "axial_b_MHz": {"HSE06": -8.44, "DD-PBE0": -8.54, "r²SCAN": -8.49, "PBEsol": -7.47}, "principal_values_in_HSE06_MHz": [-53.5, -28.5, -27.8], "axis_of_b_in_HSE06": "0.91 -0.23 -0.34", "quadrupole_coupling_eQVzz/h_MHz": {"HSE06": -7.04, "DD-PBE0": -7.09, "r²SCAN": -6.77, "PBEsol": -6.78}, "η_in_HSE06": 0.66}, {"nucleus": "¹⁷O", "count": 2, "place_Å": "1.74 -0.23 -3.13", "from_the_nearest_atom_with_the_most_spin_Å": 3.78, "neighbours": "2 Ge at 1.72 to 1.82 Å", "spin_on_each_atom": {"HSE06": 0.025, "DD-PBE0": 0.024, "r²SCAN": 0.024, "PBEsol": 0.025}, "spin_in_its_sphere_in_HSE06": {"s": 0.004, "p": 0.018}, "isotropic_a_MHz": {"HSE06": -35.4, "DD-PBE0": -35.0, "r²SCAN": -36.1, "PBEsol": -37.4}, "core's_part_of_a_in_HSE06_MHz": 2.35, "axial_b_MHz": {"HSE06": -3.88, "DD-PBE0": -3.93, "r²SCAN": -3.75, "PBEsol": -3.38}, "principal_values_in_HSE06_MHz": [-43.2, -31.6, -31.4], "axis_of_b_in_HSE06": "0.02 -0.15 0.99", "quadrupole_coupling_eQVzz/h_MHz": {"HSE06": -7.89, "DD-PBE0": -7.91, "r²SCAN": -7.66, "PBEsol": -7.66}, "η_in_HSE06": 0.43}, {"nucleus": "¹⁷O", "count": 2, "place_Å": "-1.33 -1.40 -1.31", "from_the_nearest_atom_with_the_most_spin_Å": 1.83, "neighbours": "2 Ge at 1.71 to 1.83 Å", "spin_on_each_atom": {"HSE06": 0.018, "DD-PBE0": 0.017, "r²SCAN": 0.019, "PBEsol": 0.023}, "spin_in_its_sphere_in_HSE06": {"p": 0.015}, "isotropic_a_MHz": {"HSE06": 3.06, "DD-PBE0": 3.64, "r²SCAN": 2.26, "PBEsol": 1.11}, "core's_part_of_a_in_HSE06_MHz": 2.68, "axial_b_MHz": {"HSE06": -3.7, "DD-PBE0": -3.63, "r²SCAN": -3.75, "PBEsol": -3.97}, "principal_values_in_HSE06_MHz": [6.88, 6.64, -4.35], "axis_of_b_in_HSE06": "0.21 0.85 0.49", "quadrupole_coupling_eQVzz/h_MHz": {"HSE06": -7.54, "DD-PBE0": -7.6, "r²SCAN": -7.27, "PBEsol": -7.2}, "η_in_HSE06": 0.5}, {"nucleus": "¹⁷O", "count": 2, "place_Å": "1.40 -3.67 0.51", "from_the_nearest_atom_with_the_most_spin_Å": 3.57, "neighbours": "2 Ge at 1.73 to 1.75 Å", "spin_on_each_atom": {"HSE06": 0.005, "DD-PBE0": 0.005, "r²SCAN": 0.005, "PBEsol": 0.005}, "spin_in_its_sphere_in_HSE06": {"s": 0.001, "p": 0.001}, "isotropic_a_MHz": {"HSE06": -6.19, "DD-PBE0": -5.73, "r²SCAN": -7.65, "PBEsol": -9.5}, "core's_part_of_a_in_HSE06_MHz": -0.01, "axial_b_MHz": {"HSE06": -0.3, "DD-PBE0": -0.33, "r²SCAN": -0.29, "PBEsol": -0.16}, "principal_values_in_HSE06_MHz": [-6.79, -5.89, -5.88], "axis_of_b_in_HSE06": "0.09 0.82 -0.57", "quadrupole_coupling_eQVzz/h_MHz": {"HSE06": -7.64, "DD-PBE0": -7.66, "r²SCAN": -7.38, "PBEsol": -7.4}, "η_in_HSE06": 0.56}, {"nucleus": "¹⁷O", "count": 2, "place_Å": "1.30 -3.69 -5.21", "from_the_nearest_atom_with_the_most_spin_Å": 6.28, "neighbours": "2 Ge at 1.73 to 1.75 Å", "spin_on_each_atom": {"HSE06": 0.003, "DD-PBE0": 0.003, "r²SCAN": 0.004, "PBEsol": 0.005}, "spin_in_its_sphere_in_HSE06": {"p": 0.002}, "isotropic_a_MHz": {"HSE06": -4.58, "DD-PBE0": -3.78, "r²SCAN": -6.45, "PBEsol": -9.18}, "core's_part_of_a_in_HSE06_MHz": 0.28, "axial_b_MHz": {"HSE06": -0.47, "DD-PBE0": -0.44, "r²SCAN": -0.57, "PBEsol": -0.61}, "principal_values_in_HSE06_MHz": [-5.53, -4.14, -4.07], "axis_of_b_in_HSE06": "0.11 -0.12 0.99", "quadrupole_coupling_eQVzz/h_MHz": {"HSE06": -7.66, "DD-PBE0": -7.69, "r²SCAN": -7.41, "PBEsol": -7.44}, "η_in_HSE06": 0.58}], "agreement_between_methods": {"about": "Each is against HSE06. The overlap is 1 − Σ|s − s′|/Σ(|s| + |s′|) over all atoms, and is 1 where their spins are the same. The counts and the mean are over the shells above that have a principal value of 5 MHz or more in HSE06, and the mean is of the changes' sizes, in the principal value whose axis lies nearest to that of HSE06's largest.", "DD-PBE0": {"overlap_of_the_atoms'_spins": 0.98, "shells_with_the_same_sign_of_a": "8 of 8", "same_strongest_shell": true, "mean_change_in_the_largest_principal_value_percent": 5}, "r²SCAN": {"overlap_of_the_atoms'_spins": 0.97, "shells_with_the_same_sign_of_a": "8 of 8", "same_strongest_shell": true, "mean_change_in_the_largest_principal_value_percent": 11}, "PBEsol": {"overlap_of_the_atoms'_spins": 0.9, "shells_with_the_same_sign_of_a": "8 of 8", "same_strongest_shell": true, "mean_change_in_the_largest_principal_value_percent": 26}}, "host_crystal": {"space_group": "P3_121", "primitive_cell_Å": ["4.9873 0.0000 0.0000", "-2.4936 4.3191 0.0000", "0.0000 0.0000 5.6746"], "supercell_matrix": [[0, 1, -2], [2, -1, 0], [-3, -2, 0]], "nearest_image_Å": 12.4}, "run_times": ["a rough start in PBEsol or PBEsol+U, an HSE06 relaxation, and the couplings in HSE06 and then in the three other methods, in VASP (124 atoms): 7,283 s on 16 vCPUs (AMD EPYC)."]}